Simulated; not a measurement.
{"formula": "Sr11LaFe6Mo6O36", "space_group": "P1", "property": "electric field gradients and quadrupole couplings", "method": {"name": "r²SCAN+U (U = 2.5 eV on Fe and 2.7 eV on Mo)", "program": "dft", "known_error": "In our tests on 74 crystals, none a known magnet or with a U, 83 quadrupole couplings lay typically 10% from the measured ones, but small ones can be far off, and in four salts with nearly degenerate d orbitals Fe's Mössbauer splittings were mostly 1.6 to 3 times too large."}, "notes": ["The gradients are for atoms at rest. Vzz is the tensor's principal value of largest size. A coupling is the size of eQVzz/h, for the isotope's tabulated quadrupole moment Q (Stone, IAEA, INDC(NDS)-0833, 2021). A site's number counts its element's sites in the structure's order.", "The gradients are those of the magnetic state, whose order, uneven filling of the orbitals or slight distortion can give a site a gradient or an asymmetry that the structure's symmetry forbids. Where it makes a site's atoms differ, the largest is given. An NQR line leaves out the hyperfine field of that order, which would split it.", "The remaining notes are on the crystal's structure and ground state.", "The gap in r²SCAN+U may be too narrow, but a U on Mo or W can also open a gap in a crystal that is really a metal.", "r²SCAN+U can choose the wrong magnetic order, or give one to a crystal that really has none."], "caution": "Some of these results are doubtful; see the notes after them.", "values": {"sites": {"Sr1": {"Vzz_1e21_V_per_m2": -3.33, "asymmetry": 0.87, "isotope": "87Sr", "quadrupole_coupling_size_MHz": 24.6, "highest_NQR_line_MHz": 3.83}, "Sr2": {"Vzz_1e21_V_per_m2": -3.92, "asymmetry": 0.13, "isotope": "87Sr", "quadrupole_coupling_size_MHz": 28.9, "highest_NQR_line_MHz": 4.81}, "Sr3": {"Vzz_1e21_V_per_m2": -2.05, "asymmetry": 0.88, "isotope": "87Sr", "quadrupole_coupling_size_MHz": 15.1, "highest_NQR_line_MHz": 2.35}, "Sr4": {"Vzz_1e21_V_per_m2": -1.77, "asymmetry": 0.43, "isotope": "87Sr", "quadrupole_coupling_size_MHz": 13.1, "highest_NQR_line_MHz": 2.14}, "Sr5": {"Vzz_1e21_V_per_m2": -2.19, "asymmetry": 0.7, "isotope": "87Sr", "quadrupole_coupling_size_MHz": 16.2, "highest_NQR_line_MHz": 2.58}, "Sr6": {"Vzz_1e21_V_per_m2": -1.57, "asymmetry": 0.6, "isotope": "87Sr", "quadrupole_coupling_size_MHz": 11.5, "highest_NQR_line_MHz": 1.87}, "Sr7": {"Vzz_1e21_V_per_m2": -2.56, "asymmetry": 0.6, "isotope": "87Sr", "quadrupole_coupling_size_MHz": 18.9, "highest_NQR_line_MHz": 3.06}, "Sr8": {"Vzz_1e21_V_per_m2": -2.84, "asymmetry": 0.53, "isotope": "87Sr", "quadrupole_coupling_size_MHz": 21.0, "highest_NQR_line_MHz": 3.41}, "Sr9": {"Vzz_1e21_V_per_m2": -2.95, "asymmetry": 0.75, "isotope": "87Sr", "quadrupole_coupling_size_MHz": 21.7, "highest_NQR_line_MHz": 3.45}, "Sr10": {"Vzz_1e21_V_per_m2": -2.68, "asymmetry": 0.37, "isotope": "87Sr", "quadrupole_coupling_size_MHz": 19.8, "highest_NQR_line_MHz": 3.26}, "Sr11": {"Vzz_1e21_V_per_m2": -2.65, "asymmetry": 0.82, "isotope": "87Sr", "quadrupole_coupling_size_MHz": 19.6, "highest_NQR_line_MHz": 3.08}, "La": {"Vzz_1e21_V_per_m2": 6.81, "asymmetry": 0.55, "Vzz_axis": "at 86° to its shortest bond (to O)", "isotope": "139La", "quadrupole_coupling_size_MHz": 33.9, "highest_NQR_line_MHz": 7.04}, "Fe1": {"Vzz_1e21_V_per_m2": -3.4, "asymmetry": 0.94}, "Fe2": {"Vzz_1e21_V_per_m2": -3.0, "asymmetry": 0.27}, "Fe3": {"Vzz_1e21_V_per_m2": -2.81, "asymmetry": 0.31}, "Fe4": {"Vzz_1e21_V_per_m2": 1.74, "asymmetry": 0.32}, "Fe5": {"Vzz_1e21_V_per_m2": 0.91, "asymmetry": 0.64}, "Fe6": {"Vzz_1e21_V_per_m2": 2.68, "asymmetry": 0.25}, "Mo1": {"Vzz_1e21_V_per_m2": 5.9, "asymmetry": 0.07, "isotope": "95Mo", "quadrupole_coupling_size_MHz": 3.14, "highest_NQR_line_MHz": 0.94}, "Mo2": {"Vzz_1e21_V_per_m2": 2.8, "asymmetry": 0.47, "isotope": "95Mo", "quadrupole_coupling_size_MHz": 1.49, "highest_NQR_line_MHz": 0.43}, "Mo3": {"Vzz_1e21_V_per_m2": 5.31, "asymmetry": 0.22, "isotope": "95Mo", "quadrupole_coupling_size_MHz": 2.82, "highest_NQR_line_MHz": 0.839}, "Mo4": {"Vzz_1e21_V_per_m2": 4.96, "asymmetry": 0.42, "isotope": "95Mo", "quadrupole_coupling_size_MHz": 2.64, "highest_NQR_line_MHz": 0.767}, "Mo5": {"Vzz_1e21_V_per_m2": 4.6, "asymmetry": 0.96, "isotope": "95Mo", "quadrupole_coupling_size_MHz": 2.45, "highest_NQR_line_MHz": 0.651}, "Mo6": {"Vzz_1e21_V_per_m2": -7.62, "asymmetry": 0.27, "isotope": "95Mo", "quadrupole_coupling_size_MHz": 4.05, "highest_NQR_line_MHz": 1.2}, "O1": {"Vzz_1e21_V_per_m2": 1.7, "asymmetry": 0.35, "isotope": "17O", "quadrupole_coupling_size_MHz": 1.05, "highest_NQR_line_MHz": 0.309}, "O2": {"Vzz_1e21_V_per_m2": 1.52, "asymmetry": 0.43, "isotope": "17O", "quadrupole_coupling_size_MHz": 0.941, "highest_NQR_line_MHz": 0.273}, "O3": {"Vzz_1e21_V_per_m2": 4.79, "asymmetry": 0.63, "isotope": "17O", "quadrupole_coupling_size_MHz": 2.97, "highest_NQR_line_MHz": 0.834}, "O4": {"Vzz_1e21_V_per_m2": 4.41, "asymmetry": 0.21, "isotope": "17O", "quadrupole_coupling_size_MHz": 2.73, "highest_NQR_line_MHz": 0.812}, "O5": {"Vzz_1e21_V_per_m2": 4.03, "asymmetry": 0.34, "isotope": "17O", "quadrupole_coupling_size_MHz": 2.49, "highest_NQR_line_MHz": 0.731}, "O6": {"Vzz_1e21_V_per_m2": 2.23, "asymmetry": 0.08, "isotope": "17O", "quadrupole_coupling_size_MHz": 1.38, "highest_NQR_line_MHz": 0.413}, "O7": {"Vzz_1e21_V_per_m2": 3.92, "asymmetry": 0.43, "isotope": "17O", "quadrupole_coupling_size_MHz": 2.42, "highest_NQR_line_MHz": 0.704}, "O8": {"Vzz_1e21_V_per_m2": 2.23, "asymmetry": 0.11, "isotope": "17O", "quadrupole_coupling_size_MHz": 1.38, "highest_NQR_line_MHz": 0.412}, "O9": {"Vzz_1e21_V_per_m2": 4.18, "asymmetry": 0.63, "isotope": "17O", "quadrupole_coupling_size_MHz": 2.59, "highest_NQR_line_MHz": 0.727}, "O10": {"Vzz_1e21_V_per_m2": 3.76, "asymmetry": 0.81, "isotope": "17O", "quadrupole_coupling_size_MHz": 2.33, "highest_NQR_line_MHz": 0.636}, "O11": {"Vzz_1e21_V_per_m2": 4.34, "asymmetry": 0.57, "isotope": "17O", "quadrupole_coupling_size_MHz": 2.69, "highest_NQR_line_MHz": 0.763}, "O12": {"Vzz_1e21_V_per_m2": 4.89, "asymmetry": 0.45, "isotope": "17O", "quadrupole_coupling_size_MHz": 3.03, "highest_NQR_line_MHz": 0.875}, "O13": {"Vzz_1e21_V_per_m2": 4.43, "asymmetry": 0.65, "isotope": "17O", "quadrupole_coupling_size_MHz": 2.74, "highest_NQR_line_MHz": 0.769}, "O14": {"Vzz_1e21_V_per_m2": 4.14, "asymmetry": 0.18, "isotope": "17O", "quadrupole_coupling_size_MHz": 2.56, "highest_NQR_line_MHz": 0.764}, "O15": {"Vzz_1e21_V_per_m2": -0.83, "asymmetry": 0.67, "isotope": "17O", "quadrupole_coupling_size_MHz": 0.513, "highest_NQR_line_MHz": 0.143}, "O16": {"Vzz_1e21_V_per_m2": 3.69, "asymmetry": 0.2, "isotope": "17O", "quadrupole_coupling_size_MHz": 2.28, "highest_NQR_line_MHz": 0.679}, "O17": {"Vzz_1e21_V_per_m2": 1.71, "asymmetry": 0.03, "isotope": "17O", "quadrupole_coupling_size_MHz": 1.06, "highest_NQR_line_MHz": 0.318}, "O18": {"Vzz_1e21_V_per_m2": 3.73, "asymmetry": 0.05, "isotope": "17O", "quadrupole_coupling_size_MHz": 2.31, "highest_NQR_line_MHz": 0.692}, "O19": {"Vzz_1e21_V_per_m2": 1.75, "asymmetry": 0.27, "isotope": "17O", "quadrupole_coupling_size_MHz": 1.08, "highest_NQR_line_MHz": 0.32}, "O20": {"Vzz_1e21_V_per_m2": 5.14, "asymmetry": 0.26, "isotope": "17O", "quadrupole_coupling_size_MHz": 3.18, "highest_NQR_line_MHz": 0.942}, "O21": {"Vzz_1e21_V_per_m2": 4.25, "asymmetry": 0.36, "isotope": "17O", "quadrupole_coupling_size_MHz": 2.63, "highest_NQR_line_MHz": 0.77}, "O22": {"Vzz_1e21_V_per_m2": 3.93, "asymmetry": 0.56, "isotope": "17O", "quadrupole_coupling_size_MHz": 2.43, "highest_NQR_line_MHz": 0.692}, "O23": {"Vzz_1e21_V_per_m2": 1.88, "asymmetry": 0.46, "isotope": "17O", "quadrupole_coupling_size_MHz": 1.16, "highest_NQR_line_MHz": 0.336}, "O24": {"Vzz_1e21_V_per_m2": 1.79, "asymmetry": 0.83, "isotope": "17O", "quadrupole_coupling_size_MHz": 1.11, "highest_NQR_line_MHz": 0.302}, "O25": {"Vzz_1e21_V_per_m2": 4.29, "asymmetry": 0.46, "isotope": "17O", "quadrupole_coupling_size_MHz": 2.66, "highest_NQR_line_MHz": 0.767}, "O26": {"Vzz_1e21_V_per_m2": 3.35, "asymmetry": 0.92, "isotope": "17O", "quadrupole_coupling_size_MHz": 2.07, "highest_NQR_line_MHz": 0.555}, "O27": {"Vzz_1e21_V_per_m2": 4.59, "asymmetry": 0.3, "isotope": "17O", "quadrupole_coupling_size_MHz": 2.84, "highest_NQR_line_MHz": 0.838}, "O28": {"Vzz_1e21_V_per_m2": 4.38, "asymmetry": 0.37, "isotope": "17O", "quadrupole_coupling_size_MHz": 2.71, "highest_NQR_line_MHz": 0.792}, "O29": {"Vzz_1e21_V_per_m2": 3.77, "asymmetry": 0.43, "isotope": "17O", "quadrupole_coupling_size_MHz": 2.33, "highest_NQR_line_MHz": 0.677}, "O30": {"Vzz_1e21_V_per_m2": 3.98, "asymmetry": 0.3, "isotope": "17O", "quadrupole_coupling_size_MHz": 2.46, "highest_NQR_line_MHz": 0.726}, "O31": {"Vzz_1e21_V_per_m2": 4.79, "asymmetry": 0.37, "isotope": "17O", "quadrupole_coupling_size_MHz": 2.97, "highest_NQR_line_MHz": 0.868}, "O32": {"Vzz_1e21_V_per_m2": 4.73, "asymmetry": 0.35, "isotope": "17O", "quadrupole_coupling_size_MHz": 2.93, "highest_NQR_line_MHz": 0.858}, "O33": {"Vzz_1e21_V_per_m2": 4.25, "asymmetry": 0.6, "isotope": "17O", "quadrupole_coupling_size_MHz": 2.63, "highest_NQR_line_MHz": 0.744}, "O34": {"Vzz_1e21_V_per_m2": 2.03, "asymmetry": 0.55, "isotope": "17O", "quadrupole_coupling_size_MHz": 1.26, "highest_NQR_line_MHz": 0.359}, "O35": {"Vzz_1e21_V_per_m2": 3.97, "asymmetry": 0.94, "isotope": "17O", "quadrupole_coupling_size_MHz": 2.45, "highest_NQR_line_MHz": 0.656}, "O36": {"Vzz_1e21_V_per_m2": 3.54, "asymmetry": 0.28, "isotope": "17O", "quadrupole_coupling_size_MHz": 2.19, "highest_NQR_line_MHz": 0.647}}}, "structure": {"cell": {"a": 5.589, "b": 9.674, "c": 14.798, "alpha": 77.81, "beta": 79.17, "gamma": 73.78}, "sites": [["Sr", "1a", 0, 0, 0], ["Sr", "1a", -0.003, 0.2489, 0.7525], ["Sr", "1a", 0.3246, 0.7528, 0.5827], ["Sr", "1a", 0.3258, 1.0004, 0.3317], ["Sr", "1a", 0.3333, 0.4935, 0.8318], ["Sr", "1a", 0.3328, 0.2408, 0.0805], ["Sr", "1a", 0.6505, 0.7626, 0.9169], ["Sr", "1a", 0.6607, 0.4957, 0.1697], ["Sr", "1a", 0.6541, 0.2553, 0.413], ["Sr", "1a", 0.9947, 0.7538, 0.2502], ["Sr", "1a", 0.9985, 0.5021, 0.4972], ["La", "1a", 0.6576, 0.0032, 0.6748], ["Fe", "1a", 0.1585, 0.8819, 0.7927], ["Fe", "1a", 0.1616, 0.3778, 0.2929], ["Fe", "1a", 0.4901, 0.3736, 0.6277], ["Fe", "1a", 0.4952, 0.874, 0.121], ["Fe", "1a", 0.497, 0.1257, 0.8743], ["Fe", "1a", 0.8312, 0.8755, 0.4579], ["Mo", "1a", 0.1574, 0.6255, 0.0429], ["Mo", "1a", 0.1561, 0.1271, 0.5393], ["Mo", "1a", 0.497, 0.6273, 0.3752], ["Mo", "1a", 0.8259, 0.1237, 0.2106], ["Mo", "1a", 0.8273, 0.6282, 0.7067], ["Mo", "1a", 0.8278, 0.3741, 0.9571], ["O", "1a", 0.0068, 0.2254, 0.2589], ["O", "1a", 0.0191, 0.7189, 0.758], ["O", "1a", 0.1504, 0.9862, 0.1702], ["O", "1a", 0.1503, 0.4944, 0.6575], ["O", "1a", 0.1783, 0.2657, 0.4216], ["O", "1a", 0.1771, 0.7577, 0.9262], ["O", "1a", 0.1231, 0.9867, 0.6605], ["O", "1a", 0.1388, 0.4894, 0.1566], ["O", "1a", 0.1835, 0.7649, 0.4234], ["O", "1a", 0.1773, 0.2687, 0.9186], ["O", "1a", 0.2979, 0.5283, 0.3232], ["O", "1a", 0.3056, 0.0235, 0.8206], ["O", "1a", 0.3636, 0.7186, 0.0944], ["O", "1a", 0.3776, 0.2174, 0.5926], ["O", "1a", 0.4543, 0.9944, 0.4988], ["O", "1a", 0.4714, 0.4852, 0.9949], ["O", "1a", 0.5176, 0.7586, 0.2606], ["O", "1a", 0.4727, 0.9875, -0.0018], ["O", "1a", 0.4859, 0.4907, 0.4896], ["O", "1a", 0.5265, 0.261, 0.7508], ["O", "1a", 0.5018, 0.2611, 0.2516], ["O", "1a", 0.511, 0.767, 0.7514], ["O", "1a", 0.6433, 0.0234, 0.1623], ["O", "1a", 0.6444, 0.5328, 0.654], ["O", "1a", 0.6919, 0.7259, 0.4288], ["O", "1a", 0.6975, 0.2246, 0.9265], ["O", "1a", 0.8107, 0.9841, 0.8263], ["O", "1a", 0.8107, 0.4893, 0.3273], ["O", "1a", 0.8355, 0.7778, 0.5916], ["O", "1a", 0.7999, 0.9898, 0.3313], ["O", "1a", 0.8047, 0.4877, 0.8238], ["O", "1a", 0.8524, 0.2576, 0.0896], ["O", "1a", 0.8518, 0.7636, 0.0908], ["O", "1a", 0.8647, 0.2637, 0.5869], ["O", "1a", 0.944, 0.0354, 0.4924], ["O", "1a", 0.9525, 0.5295, -0.0092]], "relaxed_in": "r²SCAN+U (U = 2.5 eV on Fe and 2.7 eV on Mo)", "starting_structure": "a calculated one from the Materials Project"}, "ground_state": {"method": "r²SCAN+U", "program": "dft", "energy_above_hull_meV_per_atom": 5, "magnetic_order": "ferrimagnetic"}, "notes_on_the_results": {"notes": ["Where the asymmetry is near 1, Vzz's sign and axis say little.", "The remaining notes are on the crystal's structure and ground state.", "The electrons with a U may settle in several states, and this is the lowest that a search found in this cell."]}, "run_times": {"this_property": ["r²SCAN+U single point with electric field gradients (60 atoms, 64 k-points, spin-polarised): 20 min on 16 vCPUs (Intel Xeon)."]}}